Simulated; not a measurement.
{"material": "amorphous SiO₂/largely crystalline HfO₂ with an oxide layer of 75% Lu and 25% P", "family": "dipole layers between amorphous silica and largely crystalline hafnia", "design": {"dopant": "Lu", "codopant": "P", "share": 25}, "added_cations_1e14_per_cm2": {"Lu": 5.44, "P": 1.81}, "method": "Learned potentials made this structure. NEP89 quenched the two films, and PET-MAD relaxed them, and then, with every mass set to 25 u, melted the middle of the stack at 5000 K, held it at 3200 K for 4.5 ps, cooled it to 1400 K in 9 ps and then to 100 K, and relaxed it. r²SCAN at 500 eV (PAW, Γ point, dipole correction) then relaxed it for up to 12 steps, towards 0.12 eV/Å. Atoms tagged 0 stayed where the potentials put them, and those tagged 2 moved as one body. The undoped stacks' and crystalline oxides' values were calculated beforehand in the DFT code, with the same PAW files. A threshold shift is the vacuum step of a blank, which is the same stack with a layer of HfO₂, less this stack's. In trials with P alone, no chain of bonds joined the silica to the hafnia in 3 of 16 cells. The shift of such a cell is that of two separate faces with the oxide between them, and not of a bonded gate stack.", "check_against_measurements": "This method missed its check: for six elements, differences between mean shifts were 0.32 V off, where 0.25 was allowed and predicting no change gives 0.44. That supports a large change's direction, and not its size. The other quantities are unchecked. No measured shift was compared for Lu. No measured shift was compared for P.", "limits": "There is no silicon channel, gate metal or fixed charge, and the layer was put at the interface by hand. The potentials have no explicit long-range electrostatics. PET-MAD's energies favour large dipoles more than r²SCAN's do, so it probably exaggerates differences between layers. The slab's free faces can set its gap. The melt's height is fixed by an assumed volume for each oxide, which the added thickness mostly repeats.", "note": "This is one small glass. Its step scatters from glass to glass by 0.6 to 1.2 V, depending on the layer, so only the mean of many is a prediction. A state's shares are as the DFT code divides it among the atoms, and another division would give other shares.", "zero_of_the_shifts": "The blank only adds HfO₂ to HfO₂, which should shift nothing, yet its vacuum step lies 0.26 ± 0.05 V from that of the stack with no layer, for an unknown cause. So the zero of these shifts is unsure by about that much, and those from the blank were mostly more negative than the measured ones.", "threshold_shift_of_all_cells_V": {"mean": -0.301, "standard_error": 0.088, "cells": 125, "mean_from_the_stack_with_no_layer": -0.046}, "r2SCAN": {"vacuum_step_hafnia_less_silica_eV": -1.177, "slab_gap_eV": 4.135, "highest_filled_state_shares": {"Si": 0.01, "O": 0.88, "Hf": 0.01, "Lu": 0.1, "P": 0.0}, "lowest_empty_state_shares": {"Si": 0.0, "O": 0.39, "Hf": 0.6, "Lu": 0.0, "P": 0.0}, "threshold_shift_V": 0.326, "largest_force_left_eV_per_angstrom": 0.219, "dopants": {"Lu": {"effective_coordination_number": 5.35, "oxygen_bond_angstrom": 2.212, "share_of_its_oxygens_on_Si": 0.28, "share_of_its_oxygens_on_Hf": 0.6}, "P": {"effective_coordination_number": 3.91, "oxygen_bond_angstrom": 1.545, "share_of_its_oxygens_on_Si": 0.12, "share_of_its_oxygens_on_Hf": 0.25}}, "Si_O_Si_bridges": 44, "oxygens_on_one_Si": 8, "O_O_bonds": 0}, "structure_from_the_learned_potentials": {"cell_angstrom": [10.5, 10.5, 29.0], "elements": "Si O Si O O O O O O Si O O O O Si Si O Si O Si O O O O Si O Si Si O O Si O O Si Si Si O O O Si O Si O O O Si Si Si Si O O O O O O O O O O O Si Si O O Si O O Si O O O O O O O Hf Hf O O Hf O O O Hf O O Hf O Hf O O Hf O Hf O O Hf Hf O O Hf O O Hf O O O O Hf Hf Hf O O O O O Hf O Hf O O O O O O O O Hf Hf O O O Hf Hf Hf O O O O O O Hf Hf O O Lu O O O O O O O Lu O O P O Lu P Lu Lu O O O Lu", "tags": "0001010000110101000111100111100111110110010100100001100100011101111000111121211111212121212121111122121121212222111221222221121112212212122212221111111111111111111111", "positions_angstrom": [[9.522, 5.212, 6.233], [1.116, 10.161, 7.444], [8.882, 2.516, 6.227], [3.432, 3.952, 18.237], [2.77, 6.05, 5.401], [8.211, 2.805, 12.308], [8.828, 3.955, 5.45], [6.67, 3.954, 8.799], [2.35, 8.626, 5.519], [1.227, 9.735, 5.854], [0.554, 7.253, 12.675], [9.124, 5.473, 12.192], [7.623, 1.512, 5.96], [4.168, 8.391, 9.789], [9.323, 7.994, 6.173], [3.283, 4.442, 9.002], [2.025, 3.406, 5.138], [4.542, 7.228, 8.684], [2.175, 1.933, 7.189], [2.703, 9.095, 10.032], [8.571, 1.1, 10.372], [0.731, 1.918, 9.304], [2.288, 9.173, 11.611], [5.944, 7.46, 7.865], [6.15, 8.318, 6.485], [3.175, 7.071, 12.919], [9.69, 6.966, 11.834], [10.482, 8.1, 9.166], [2.658, 0.107, 9.376], [8.635, 5.38, 7.601], [1.447, 2.0, 5.732], [7.406, 9.264, 10.228], [6.206, 2.048, 10.739], [7.352, 8.955, 11.83], [9.437, 3.886, 12.512], [0.444, 3.375, 10.04], [1.71, 0.561, 5.011], [4.23, 3.157, 9.361], [6.234, 7.991, 12.334], [3.375, 7.465, 5.969], [9.518, 6.581, 5.391], [7.539, 1.541, 11.546], [7.717, 8.217, 6.065], [4.213, 5.763, 9.339], [3.365, 7.484, 7.595], [2.111, 4.739, 6.115], [3.093, 7.393, 16.72], [8.258, 4.146, 8.576], [6.875, 0.624, 7.126], [3.033, 4.495, 7.41], [9.944, 7.774, 7.679], [7.307, 0.11, 12.466], [0.242, 3.336, 11.684], [5.924, 9.937, 6.578], [8.842, 2.826, 7.824], [9.955, 9.572, 9.595], [4.935, 7.755, 5.514], [0.576, 4.932, 6.613], [10.242, 9.147, 5.485], [1.574, 8.127, 9.359], [8.5, 10.233, 9.51], [5.759, 2.647, 9.281], [5.98, 1.523, 8.118], [9.89, 7.016, 10.224], [1.98, 8.097, 12.829], [9.46, 4.1, 9.729], [8.775, 8.251, 12.277], [1.67, 0.915, 8.342], [10.326, 1.927, 5.855], [8.086, 10.448, 7.971], [1.809, 4.274, 9.725], [1.689, 8.916, 14.23], [4.291, 6.912, 15.821], [8.846, 8.838, 19.267], [1.463, 4.743, 23.984], [1.414, 10.441, 18.054], [8.468, 6.188, 22.454], [1.593, 6.429, 20.33], [7.984, 1.006, 16.186], [10.319, 7.579, 19.84], [6.585, 4.08, 18.19], [1.512, 1.201, 20.293], [6.711, 2.352, 21.978], [10.159, 2.244, 19.857], [1.456, 2.299, 23.922], [6.6, 6.62, 18.392], [3.212, 3.595, 23.561], [1.526, 3.903, 16.501], [6.713, 3.602, 23.565], [1.855, 0.872, 16.278], [4.966, 9.993, 23.981], [3.223, 2.559, 19.891], [10.21, 7.595, 21.963], [3.215, 7.809, 19.95], [8.38, 1.24, 20.395], [4.854, 8.96, 19.624], [8.692, 10.039, 17.365], [5.166, 0.14, 18.336], [6.716, 10.322, 22.168], [8.469, 10.0, 23.979], [6.819, 2.642, 19.895], [3.216, 5.066, 22.169], [4.803, 3.418, 15.95], [6.902, 8.058, 19.672], [10.212, 10.321, 22.157], [1.169, 3.62, 19.378], [3.211, 2.345, 21.973], [0.116, 9.201, 17.128], [4.966, 0.936, 22.459], [10.216, 8.849, 23.547], [1.464, 0.933, 22.446], [10.205, 2.349, 21.967], [5.005, 9.168, 14.344], [6.048, 2.035, 14.321], [8.475, 6.544, 20.31], [8.464, 2.307, 23.93], [4.966, 6.184, 22.457], [5.002, 3.756, 20.187], [3.217, 8.847, 23.551], [6.726, 7.6, 21.972], [3.219, 7.593, 21.968], [3.218, 10.318, 22.16], [4.96, 4.745, 23.989], [6.519, 1.592, 18.27], [6.804, 9.441, 18.093], [1.465, 7.552, 23.916], [4.906, 1.203, 20.278], [1.556, 5.13, 18.017], [2.927, 2.564, 16.529], [8.476, 7.556, 23.929], [6.715, 5.073, 22.175], [10.334, 6.197, 18.366], [8.464, 0.94, 22.452], [1.465, 6.179, 22.45], [5.024, 5.206, 18.771], [4.959, 2.302, 23.934], [8.659, 3.645, 19.674], [4.971, 7.553, 23.927], [8.465, 4.75, 23.986], [10.215, 5.066, 22.165], [4.839, 6.438, 20.36], [6.721, 8.85, 23.557], [10.211, 3.596, 23.557], [1.467, 9.993, 23.972], [8.456, 9.029, 15.639], [3.348, 10.179, 15.122], [9.422, 6.129, 15.318], [3.232, 1.295, 18.29], [9.698, 3.899, 14.149], [3.04, 9.006, 17.098], [5.002, 0.436, 16.364], [1.527, 8.906, 19.517], [3.503, 2.027, 14.503], [10.463, 7.989, 15.386], [4.725, 4.124, 13.493], [7.385, 4.604, 14.94], [8.873, 4.719, 15.236], [3.319, 6.576, 18.228], [6.959, 2.825, 16.388], [4.792, 2.959, 14.4], [6.682, 10.364, 14.835], [8.381, 5.305, 18.411], [9.001, 4.016, 16.629], [10.171, 0.956, 18.28], [1.612, 6.796, 16.432], [4.983, 7.061, 13.795]]}, "structure_after_r2SCAN": {"cell_angstrom": [10.5, 10.5, 29.0], "elements": "Si O Si O O O O O O Si O O O O Si Si O Si O Si O O O O Si O Si Si O O Si O O Si Si Si O O O Si O Si O O O Si Si Si Si O O O O O O O O O O O Si Si O O Si O O Si O O O O O O O Hf Hf O O Hf O O O Hf O O Hf O Hf O O Hf O Hf O O Hf Hf O O Hf O O Hf O O O O Hf Hf Hf O O O O O Hf O Hf O O O O O O O O Hf Hf O O O Hf Hf Hf O O O O O O Hf Hf O O Lu O O O O O O O Lu O O P O Lu P Lu Lu O O O Lu", "tags": "0001010000110101000111100111100111110110010100100001100100011101111000111121211111212121212121111122121121212222111221222221121112212212122212221111111111111111111111", "positions_angstrom": [[9.522, 5.212, 6.233], [1.116, 10.161, 7.444], [8.882, 2.516, 6.227], [3.296, 4.532, 17.698], [2.77, 6.05, 5.401], [8.224, 2.917, 12.215], [8.828, 3.955, 5.45], [6.67, 3.954, 8.799], [2.35, 8.626, 5.519], [1.227, 9.735, 5.854], [0.665, 7.291, 12.47], [9.124, 5.57, 12.052], [7.623, 1.512, 5.96], [4.203, 8.412, 9.761], [9.323, 7.994, 6.173], [3.283, 4.449, 8.998], [2.025, 3.406, 5.138], [4.542, 7.228, 8.684], [2.175, 1.933, 7.189], [2.747, 9.126, 9.985], [8.571, 1.17, 10.331], [0.742, 1.918, 9.305], [2.39, 9.244, 11.556], [5.944, 7.46, 7.865], [6.15, 8.318, 6.485], [3.184, 7.255, 13.108], [9.734, 7.053, 11.766], [10.502, 8.168, 9.136], [2.71, 0.13, 9.327], [8.635, 5.38, 7.601], [1.447, 2.0, 5.732], [7.478, 9.302, 10.257], [6.186, 2.074, 10.727], [7.445, 9.053, 11.864], [9.442, 3.998, 12.394], [0.46, 3.387, 10.02], [1.71, 0.561, 5.011], [4.22, 3.156, 9.338], [6.311, 8.128, 12.397], [3.375, 7.465, 5.969], [9.518, 6.581, 5.391], [7.548, 1.632, 11.506], [7.717, 8.217, 6.065], [4.206, 5.772, 9.344], [3.365, 7.484, 7.595], [2.111, 4.739, 6.115], [3.077, 7.77, 16.429], [8.258, 4.146, 8.576], [6.875, 0.624, 7.126], [3.033, 4.495, 7.41], [9.944, 7.774, 7.679], [7.35, 0.215, 12.445], [0.269, 3.384, 11.66], [5.924, 9.937, 6.578], [8.842, 2.826, 7.824], [10.007, 9.658, 9.558], [4.935, 7.755, 5.514], [0.576, 4.932, 6.613], [10.242, 9.147, 5.485], [1.594, 8.165, 9.346], [8.533, 10.283, 9.504], [5.75, 2.658, 9.264], [5.98, 1.523, 8.118], [9.84, 7.111, 10.158], [1.983, 8.221, 12.775], [9.471, 4.105, 9.715], [8.873, 8.351, 12.302], [1.67, 0.915, 8.342], [10.326, 1.927, 5.855], [8.086, 10.448, 7.971], [1.809, 4.291, 9.704], [1.54, 9.22, 14.003], [4.41, 6.986, 15.974], [8.669, 9.529, 18.984], [1.336, 5.465, 23.554], [1.269, 11.124, 17.773], [8.341, 6.91, 22.024], [1.4, 7.158, 19.975], [7.864, 1.474, 15.835], [10.21, 8.246, 19.383], [6.449, 4.729, 17.71], [1.365, 1.868, 19.847], [6.584, 3.074, 21.548], [9.993, 2.918, 19.451], [1.329, 3.021, 23.491], [6.516, 7.287, 17.948], [3.085, 4.317, 23.13], [1.354, 4.282, 16.051], [6.586, 4.324, 23.134], [1.786, 1.299, 15.908], [4.839, 10.715, 23.551], [3.103, 3.263, 19.444], [10.083, 8.317, 21.533], [3.08, 8.456, 19.539], [8.244, 1.928, 19.963], [4.709, 9.647, 19.258], [8.607, 10.603, 17.095], [5.045, 0.778, 17.99], [6.589, 11.044, 21.737], [8.342, 10.722, 23.548], [6.649, 3.358, 19.464], [3.089, 5.788, 21.739], [4.722, 3.843, 15.48], [6.728, 8.68, 19.29], [10.086, 11.043, 21.727], [1.053, 4.278, 18.995], [3.084, 3.067, 21.543], [0.032, 9.711, 16.941], [4.839, 1.658, 22.028], [10.089, 9.57, 23.117], [1.337, 1.655, 22.016], [10.078, 3.071, 21.537], [4.897, 9.332, 14.337], [5.961, 2.364, 13.916], [8.376, 7.198, 19.877], [8.337, 3.029, 23.5], [4.839, 6.906, 22.027], [4.836, 4.471, 19.677], [3.09, 9.569, 23.121], [6.599, 8.322, 21.542], [3.093, 8.315, 21.538], [3.091, 11.04, 21.73], [4.833, 5.467, 23.559], [6.403, 2.224, 17.884], [6.661, 10.073, 17.707], [1.338, 8.274, 23.486], [4.783, 1.916, 19.867], [1.393, 5.601, 17.482], [2.841, 3.033, 16.07], [8.349, 8.278, 23.499], [6.588, 5.794, 21.745], [10.234, 6.864, 17.861], [8.337, 1.662, 22.022], [1.338, 6.901, 22.02], [4.894, 5.92, 18.192], [4.832, 3.024, 23.504], [8.511, 4.329, 19.281], [4.844, 8.274, 23.497], [8.338, 5.472, 23.555], [10.088, 5.788, 21.734], [4.787, 7.136, 19.88], [6.594, 9.572, 23.127], [10.084, 4.318, 23.126], [1.34, 10.715, 23.541], [8.357, 9.428, 15.462], [3.229, 10.547, 14.788], [9.449, 6.5, 14.936], [3.103, 1.902, 17.904], [9.656, 4.117, 14.028], [3.038, 9.373, 16.691], [4.824, 0.975, 16.012], [1.44, 9.604, 19.176], [3.416, 2.449, 14.04], [10.363, 8.423, 15.229], [4.749, 4.502, 13.057], [7.366, 5.073, 14.591], [8.848, 5.113, 14.951], [3.009, 7.091, 17.984], [6.843, 3.303, 16.002], [4.739, 3.322, 13.955], [6.55, 10.645, 14.691], [8.253, 5.968, 18.0], [8.909, 4.507, 16.381], [10.037, 1.597, 17.88], [1.654, 7.178, 15.932], [5.066, 7.183, 13.829]]}, "run_times": ["melt and quench of 2 cells with the learned potential PET-MAD, 64 runs (166 atoms): 4,031 to 7,036 s each on 4 vCPUs (AMD EPYC).", "r²SCAN relaxation, 126 runs (166 atoms): 109 to 1,159 s each on 16 vCPUs (AMD EPYC, Intel Xeon).", "HSE06 single point, 4 runs (166 atoms): 487 to 1,197 s each on 16 vCPUs (AMD EPYC, Intel Xeon)."]}